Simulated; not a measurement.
{"formula": "Y2FeNiSi4", "space_group": "Amm2", "property": "orbital make-up of the electronic states", "method": {"name": "r²SCAN, with Löwdin's projections of the states", "program": "our DFT code", "known_error": "In our tests on 61 crystals, our DFT code and VASP agreed within 0.05 eV on a centre and 1 point on a share nine times in ten, but another choice of orbitals often changes a share by 10 to 60% of itself, and typically moves a centre by 0.1 eV, or by 0.3 for an early metal's d and 0.7 for a metal's p."}, "notes": ["Our DFT code projects the states on free atoms' orbitals, made orthogonal by Löwdin's method, and our own script averages over energy, so counts and shares are approximate.", "A shell's centre is the mean energy of the middle 80% of its filled states, over all its element's atoms, and its marks are the means around their 10% and 90% points. Its count includes its share of the bonds, so a formally empty shell has one too.", "Energies are from the Fermi level, and states are counted down to −12 eV, or −17 for Y 4d and Si 3p. A shell may have gaps between its marks, so its centre is a mean and needn't be a level. Weight in a distant band can pull a mark far out, and the centre too.", "Densities of states are of both spins, and are converged to about 5%, except beside narrow peaks and in dips. Those at the Fermi level are averaged over about 0.1 eV, so beside a steep edge they take in its tail.", "The rest of the states lies in shells that aren't named, such as most elements' outer s, or in no orbital, as between the atoms. Most metals' empty p shells aren't projected on, so their neighbours' counts and shares take in part of that weight.", "The d shell of Y is wide enough to take in part of the neighbours' states, so its weight in the filled states and at the Fermi level can be too high.", "The remaining notes are on the crystal's structure and ground state.", "r²SCAN puts the magnetic metals Cr, Fe and Co too low in energy beside many of their compounds, so one that has been made can seem unstable, most of all where that element is among its competing phases.", "r²SCAN can give a metal moments that are too large, or that the real one lacks, and can choose the wrong order."], "structure": {"cell": {"a": 3.966, "b": 4.044, "c": 16.376}, "sites": [["Y", "2a", 0, 0, 0], ["Y", "2b", 0.5, 0, 0.2104], ["Fe", "2a", 0, 0, 0.7876], ["Ni", "2b", 0.5, 0, 0.4293], ["Si", "2a", 0, 0, 0.3569], ["Si", "2a", 0, 0, 0.6485], ["Si", "2b", 0.5, 0, 0.5655], ["Si", "2b", 0.5, 0, 0.858]], "relaxed_in": "r²SCAN", "starting_structure": "a calculated one from the Open Quantum Materials Database"}, "values": {"filled_shells": {"Y 4d": {"electrons_per_atom": 2.3, "centre_eV": -2.85, "lower_mark_eV": -8.2, "upper_mark_eV": -0.4}, "Fe 3d": {"electrons_per_atom": 7.0, "centre_eV": -2.0, "lower_mark_eV": -4.1, "upper_mark_eV": -0.5}, "Ni 3d": {"electrons_per_atom": 8.9, "centre_eV": -2.61, "lower_mark_eV": -4.2, "upper_mark_eV": -1.3}, "Si 3p": {"electrons_per_atom": 2.9, "centre_eV": -3.7, "lower_mark_eV": -7.5, "upper_mark_eV": -1.1}}, "states_at_the_fermi_level_per_eV_per_atom": 0.42, "mean_states_per_eV_per_atom_in_ranges_from_the_fermi_level": {"−1.5 to 0 eV": 0.62, "−0.3 to 0 eV": 0.48, "0 to 0.3 eV": 0.41, "0 to 1.5 eV": 0.36}, "shares_at_the_fermi_level_percent": {"Y 4d": 31, "Fe 3d": 26, "Si 3p": 23, "Ni 3d": 9, "the rest": 12}, "states_at_the_fermi_level_per_eV_per_atom_of_its_element": {"Y 4d": 0.51, "Fe 3d": 0.85, "Ni 3d": 0.32, "Si 3p": 0.19}}, "ground_state": {"method": "r²SCAN", "program": "our DFT code", "energy_above_hull_meV_per_atom": 51, "magnetic_order": "antiferromagnetic"}, "notes_on_the_results": {"notes": ["Within 1.5 eV of the Fermi level the density of states, per eV and atom and averaged over about 0.1 eV, is highest (0.76) at −1.35 eV. Within 1.5 eV of the Fermi level it is lowest (0.22) at +0.95 eV."]}, "run_times": {"this_property": ["Our DFT code, r²SCAN single point with density of states (16 atoms, 9×9×9 k-mesh, 17×17×17 k-mesh for the density of states, spin-polarised): 8.9 min on 16 vCPUs (AMD EPYC)."]}}